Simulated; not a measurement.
{"material": "amorphous Si₄₂Al₃₄Sr₂₄ oxide", "nominal_atomic_percent": {"Al": 13.13, "O": 61.39, "Si": 16.22, "Sr": 9.27}, "how_its_cells_were_made": "The learned potential PET-MAD-S 1.6 cooled 6 melts of about 99 atoms (starting temperature 3900 to 4400 K) at 86 to 96 K/ps, with its pressure corrected to DFT's, to 45% of their starting temperature, and then to 300 K in a few ps. VASP, in r²SCAN+rVV10 without spin, then relaxed each glass's atoms and volume at 0 K. Springs kept the hot anions from pairing. So fast a quench leaves more disorder than a real glass has, and the composition may really crystallise or unmix.", "cell": "Number 3 of 6. One cell's values scatter about the glass's.", "atoms_in_the_cell": {"Al": 12, "O": 59, "Si": 16, "Sr": 9}, "structure": {"method": "A learned potential's quench, last relaxed in r²SCAN+rVV10 by our DFT code.", "cubic_cell_side_angstrom": 11.029, "positions_angstrom": {"Al": [[4.77, 7.78, 10.03], [8.45, 6.54, 9.09], [4.68, 0.4, 4.81], [4.81, 2.64, 8.91], [7.39, 9.52, 8.84], [1.49, 6.63, 5.17], [9.43, 1.09, 7.49], [5.05, 6.48, 1.65], [9.89, 3.1, 1.29], [10.88, 5.68, 10.62], [6.26, 9.38, 0.69], [2.68, 9.03, 9.17]], "O": [[1.14, 9.05, 8.4], [8.72, 2.13, 0.31], [0.62, 3.26, 4.55], [10.0, 10.43, 7.45], [7.18, 5.33, 9.29], [7.39, 9.1, 2.03], [5.56, 5.94, 5.85], [0.18, 4.02, 7.05], [5.71, 1.18, 5.88], [10.79, 8.98, 3.26], [2.24, 8.23, 2.15], [2.5, 8.03, 5.29], [3.0, 10.62, 9.87], [5.51, 3.47, 10.33], [4.97, 3.8, 7.68], [3.35, 6.01, 1.28], [6.33, 8.77, 10.03], [5.53, 10.25, 3.75], [2.85, 7.97, 10.59], [4.7, 3.99, 3.98], [3.12, 2.3, 9.33], [10.85, 1.69, 1.94], [5.04, 8.06, 0.88], [0.82, 5.88, 3.7], [7.81, 1.56, 7.17], [0.82, 6.67, 0.66], [2.11, 10.17, 3.75], [7.88, 9.37, 4.61], [5.39, 6.5, 3.34], [5.58, 1.15, 8.57], [4.75, 6.02, 9.81], [10.95, 4.11, 0.37], [9.04, 3.93, 2.58], [1.46, 1.4, 10.92], [0.68, 5.61, 9.04], [8.03, 10.9, 9.72], [4.2, 2.54, 1.65], [10.3, 1.71, 6.09], [2.45, 5.11, 5.34], [9.79, 1.77, 9.03], [1.24, 0.65, 8.24], [4.07, 8.26, 8.41], [3.68, 1.51, 3.91], [10.22, 0.01, 10.97], [0.4, 6.64, 6.53], [8.94, 6.31, 4.01], [2.39, 3.74, 2.91], [5.74, 10.99, 0.84], [3.73, 10.28, 5.78], [9.37, 6.54, 10.57], [6.68, 10.15, 7.35], [6.23, 5.45, 0.84], [7.81, 0.53, 3.08], [7.06, 4.5, 4.25], [1.13, 10.43, 1.48], [1.03, 10.17, 6.03], [8.16, 8.05, 8.25], [9.33, 5.73, 7.75], [9.25, 3.98, 5.28]], "Si": [[10.61, 3.25, 5.77], [1.58, 4.49, 4.09], [5.63, 5.29, 4.37], [2.36, 9.64, 5.28], [1.2, 9.33, 2.69], [5.96, 5.03, 10.32], [6.4, 0.74, 7.26], [0.35, 0.65, 0.83], [9.09, 0.97, 10.23], [2.24, 0.96, 9.5], [7.15, 10.11, 3.36], [10.93, 5.52, 7.63], [0.58, 10.32, 7.61], [2.3, 7.19, 0.89], [8.65, 4.75, 3.93], [3.81, 2.93, 3.15]], "Sr": [[5.55, 8.5, 5.82], [6.61, 2.09, 1.43], [3.7, 5.66, 7.48], [2.5, 3.81, 0.32], [9.94, 0.32, 4.05], [3.64, 0.03, 1.58], [9.31, 7.45, 1.95], [7.18, 4.08, 6.98], [9.28, 7.97, 5.99]]}}, "density": {"method": "The volume that VASP's r²SCAN+rVV10 gave after the learned potential's quench.", "known_error": "It was 4% from the measured density (root mean square) in 45 oxide glasses and dense films.", "g_per_cm3": 3.1}, "thermal_conductivity": {"method": "Calculated by the harmonic theory of Allen and Feldman, in r²SCAN+rVV10 without spin, by our plane-wave PAW DFT code. That relaxed the cell's atoms again at its volume, to 0.003 eV/Å, and found its force constants by perturbation theory, at 500 eV and Γ. They were interpolated to 4×4×4 wavevectors, with the long-ranged forces of the Born charges. A mode's diffusivity sums its couplings to the others by the heat flux, and we gave that sum's delta function a Gaussian's standard deviation of 1.4 meV, which is four spacings of the lower half of the modes. The modes have Bose–Einstein statistics, and the structure is frozen at every temperature. Anharmonicity, the long free paths of sound waves, any electrons' heat and a film's interfaces are left out.", "known_error": "It usually reads low, and it failed its check on films. For about 55 bulk oxide glasses at room temperature, it gave a median 0.8 of the measured value, and 0.65 to 1.1 for eight in ten. About a quarter of those were measured as diffusivities, which we multiplied by our own heat capacities. For 19 oxide and nitride films the median was 0.8 too, but that range was 0.5 to 1.6, and it predicted the changes between one laboratory's films no better than assuming none. In–Zn and In–Ga–Zn oxides read 0.45 to 0.75, and no oxide of Hf or Zr could be checked. Other temperatures are nearly unchecked, and the cold values can be much lower still, as Si₃N₄'s was at 100 K.", "at_300_k_w_per_m_k": 0.805, "along_x_y_and_z_at_300_k_w_per_m_k": [0.827, 0.785, 0.803], "by_temperature_w_per_m_k": {"100 K": 0.43, "150 K": 0.574, "200 K": 0.676, "250 K": 0.75, "300 K": 0.805, "400 K": 0.88, "500 K": 0.925, "600 K": 0.955}}, "dielectric_response": {"method": "Perturbation theory in r²SCAN+rVV10 by our DFT code, on a shifted 2×2×2 mesh, with the ions' part from the harmonic modes at Γ. One soft mode can dominate that part in a cell.", "known_error": "These weren't themselves checked against measurements. In 356 oxide cells both constants were a median 2% above those of a method in VASP, whose static constant erred by about 25% against measured oxides. That one was 1.6 to 1.8 times too high for five of nine films with much La or Zr, and only 0.4 to 0.6 of the four highest measured constants, those of Nb₂O₅, SrTa₂O₆, LaLuO₃ and a bismuth borate.", "electronic_dielectric_constant": 2.54, "static_dielectric_constant": 8.36, "mean_born_charges_e": {"Al": 2.58, "O": -1.73, "Si": 3.07, "Sr": 2.44}}, "run_times": ["r²SCAN+rVV10 relaxation, perturbation theory with a field and Allen–Feldman sums in our DFT code (96 atoms): 386 s on 16 vCPUs (AMD EPYC)."]}